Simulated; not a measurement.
{"formula": "Nd3Te4", "space_group": "I-43d", "property": "optical response and colour of a metal", "method": {"name": "r²SCAN+rVV10", "program": "our DFT code", "known_error": "In our tests on 21 metals, its reflectance near 633 nm missed the measured one by 4 percentage points in the median, but by 19 to 28 in copper, TiN and AuAl₂, and in an earlier test by 38 in VN."}, "notes": ["The spectrum is that of independent particles, without local fields or spin–orbit coupling. The free electrons' damping isn't calculated, but taken as 0.1 eV. The transitions between bands are smeared by 0.1 eV, and their lifetimes, which would smooth peaks and dips, are left out.", "A reflectance is a flat surface's at normal incidence, and the colour is that of its mirror reflection in daylight. They and ε are means over polarisations. The film is free-standing and has that mean ε, and the sunlight is AM1.5G. The sphere is far smaller than the wavelength, and a value for a range is a mean over photon energy.", "The 4f electrons of Nd are held in the core, so every transition from or to them is missing.", "The lowest plasmon is taken as the first energy at which ε₁ rises through zero with an ε₂ under 2, or under 5 if that zero is sharp. The strongest peak of energy loss can lie far higher. Over 8 eV ε₁ often grazes zero, so the plasmon can be many eV wide, and another zero could have counted. Its energy hasn't been tested against measurement.", "The remaining notes are on the crystal's structure and ground state.", "Nd is calculated as trivalent, with its 4f electrons held in the core, so their moment and levels are left out. Its PAW file is pslibrary's, regenerated with an added f projector that was set by agreement with VASP.", "The ground state's values with spin–orbit coupling are our DFT code's without it, plus the changes that VASP finds in r²SCAN, since our DFT code can't add it with our PAW files that hold 4f electrons in the core."], "structure": {"cell": {"a": 9.501}, "sites": [["Nd", "12a", 0.375, 0, 0.25], ["Te", "16c", 0.0743, 0.0743, 0.0743]], "relaxed_in": "r²SCAN+rVV10", "starting_structure": "a measured one from the Crystallography Open Database"}, "values": {"unscreened_plasma_energy_of_free_electrons_eV": 2.43, "lowest_plasmon_eV": 15.43, "interband_onset_eV": null, "reflectance_percent": {"450 nm": 39, "550 nm": 37, "633 nm": 30, "650 nm": 29}, "permittivity_at_633_nm": {"ε1": 11, "ε2": 2.8}, "interband_ε2": {"0.5 eV": 11, "0.75 eV": 5.0, "1 eV": 9.0, "1.25 eV": 2.9, "1.5 eV": 3.7, "2 eV": 2.9, "3 eV": 11, "5 eV": 9.2}, "colour_CIELAB": {"L*": 67, "a*": -6, "b*": -4, "C*": 7}, "sunlight_absorbed_by_an_opaque_piece_percent": 66, "daylight_through_a_10_nm_film_percent": 45, "absorption_of_a_small_sphere_in_water_um2_per_um3": {"400 to 700 nm": 6.3, "700 to 1350 nm": 6.3}, "mean_interband_ε2_from_800_to_2500_nm": 5.6}, "ground_state": {"method": "r²SCAN+rVV10", "program": "our DFT code", "energy_above_hull_meV_per_atom": 41, "magnetic_order_without_4f_moments": "none"}, "notes_on_the_results": {"notes": ["The mean ε₁ first rises through zero at 0.74 eV, but with an ε₂ of 6.3 that is too damped to count as a plasmon. The lowest zero that is sharp, or has little loss, is the plasmon at 15.43 eV.", "Up to 8 eV, the mean ε₂ of the transitions between bands has local peaks of 9.7 at 0.9 eV and 17 at 3.5 eV. It is already over 1 at 0.3 eV, the lowest energy that is looked at, so no onset is given. A clear window, in which it stays under 1 just above the plasmon, is looked for only where the plasmon lies under 5 eV.", "Between 0.5 and 5 eV, a small sphere of it in water absorbs with its most prominent peak at 0.70 eV, where its cross-section for each volume is 13 μm² per μm³ and ε is −3.0 + 5.7i. By 5 eV that cross-section has risen further, to 54. The sphere's plasmon needs ε₁ near −3.5 and a small ε₂."]}, "run_times": {"this_property": ["Our DFT code, r²SCAN+rVV10 single point with independent-particle optics (14 atoms, 6×6×6 k-mesh, 247 bands, k·p interpolation between the k-points): 2.1 min on 4 vCPUs (AMD EPYC)."]}}